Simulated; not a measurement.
{"property": "adsorption energy", "adsorbate": "OH", "adsorbate_name": "hydroxyl radical", "adsorbate_formula": "HO", "surface": "bare tetragonal SrTiO₃(001), TiO₂-ended", "series": ["Adsorption of OHx on bare tetragonal SrTiO₃(001), TiO₂-ended, changing the number of H", "Adsorption of the radicals CH3, NH2, OH and F on bare tetragonal SrTiO₃(001), TiO₂-ended, changing the element", "Adsorption of OH on bare TiO₂ and SrTiO₃, changing the form and face"], "definition": "The energy of the slab with one adsorbate, less those of the relaxed clean slab and the free adsorbate, so that a negative one means binding. It has no zero-point, thermal or spin–orbit term.", "method": "Plane-wave PAW DFT, with a dipole correction and Gaussian smearing of 0.01 eV, extrapolated to none. r²SCAN+rVV10 relaxed the slabs at a cutoff of 570 eV with a shifted 2×2 mesh. rev-vdW-DF2, RPBE-D3 and HSE06-D3 are self-consistent single points on those structures, at 510 eV. D3 is the dftd3 library's, with zero damping for RPBE and Becke–Johnson damping for HSE06. The free adsorbate is in a box, at Γ. The DFT code's cutoffs are the middle of a smooth edge, and its single points have its search for lower electronic states. Its runs with the adsorbate are spin-polarised, with the total moment held. This state may have a partly filled band, so it and the clean slab also had single points with a shifted 4×4 mesh, with a free moment, which ended at 0.5 μB. Those move its energy in r²SCAN+rVV10 only by 0.00 eV, and the first mesh's values are kept.", "slab": "The slab was cut from the bulk crystal, with 5 planes, of which the lowest 2 are held. Its back is bare and relaxed. Its cell has 24 Ti, 64 O and 16 Sr, and one adsorbate on one side, which is 0.83 per nm².", "search": "The learned potential PET-MAD with D3 proposed poses from 80 starts and 24 further moves. DFT took a few steps in 4 trials, and went on to relax 2. The search was for the whole molecule, and didn't look for its reactions, whose products may lie much lower. Starts were put in contact, so a barrier may lie between the gas and a structure here.", "known_errors": "Against 25 measured energies of small molecules on bare MgO, TiO₂ and ZnO, r²SCAN+rVV10 passed our check. It missed them by 0.12 eV on average (20% of their mean), always binding too strongly, and changes between like cases by 0.08 eV (23%). The other methods' errors in the energies were 9% in rev-vdW-DF2, 17% in RPBE-D3, 24% in HSE06-D3 and 19% in ωB97M-V. None of those adsorbates was a radical or a reactive fragment, so this case counts as unchecked. In 76 adsorptions of molecules on silicon and, less often, its oxide and nitride, mostly weak ones, the mean differences from our values corrected to CCSD(T) were 8% (0.05 eV) for r²SCAN+rVV10, 10% for rev-vdW-DF2, 12% for ωB97M-V, 15% for RPBE-D3 and 17% for HSE06-D3. In 70 random cases, two searches that were at least as thorough as this one differed by over 0.05 eV in five (by up to 1.2 eV, or about 50%), and in a sixth only one of them found a minimum with the molecule whole. So a lower structure is missed in a few per cent or more. In 25 cases, 1.3 to 2 times the area moved the energy by 0.02 eV on average (1%), and 0.19 at most. In 27 cases on nine crystalline faces, a slab half as thick again moved it by 0.01 eV on average (1%) and 0.08 at most, but on rutile TiO₂(110) the thickness moved it by up to 0.3 eV (12%).", "notes": ["This slab is the plain cut of the crystal's low-temperature form, and leaves out any reconstruction of the real face.", "Relaxed again without the adsorbate, the slab ended 0.02 eV below its first form in r²SCAN+rVV10, and the energies count from that lower one."], "doubts": ["Some of these results are doubtful; see the notes after them."], "adsorption_energy_eV": {"r²SCAN+rVV10": -2.05, "rev-vdW-DF2": -2.39, "RPBE-D3": -2.18, "HSE06-D3": -1.33}, "agreement": "The 4 functionals agree on the sign. They span 1.06 eV, or 52% of r²SCAN+rVV10's value.", "in_r²SCAN+rVV10": {"geometry": {"about": "A bond here is a distance within 0.4 Å of the sum of two covalent radii, or 0.3 Å with H.", "binding": "Its O is bonded to 1 Ti of the surface.", "bonds_to_the_surface": {"adsorbate O to surface Ti (which had bonds to 5 O)": {"ang": [1.81], "bond_index_ICOBI": [1.07]}}, "height_of_its_lowest_O_over_the_outermost_O_and_Ti_ang": 2.09, "its_most_changed_bonds_free_and_adsorbed_ang": {"O–H": [[0.973, 0.96]]}, "largest_move_in_the_slab_but_for_H_ang": {"Ti": 0.37}, "shortest_distance_to_its_periodic_images_ang": 10.39}, "parts_of_the_energy_eV": {"straining_the_slab": 1.29, "straining_the_adsorbate": 0.01, "joining_the_two_in_those_shapes": -3.35}, "rVV10's_term_within_the_whole_eV": -0.08, "bader_charges_e": {"net_on_the_adsorbate's_atoms": -0.54, "at_its_closest_bonds_before_and_after": {"adsorbate O": [-0.56, -1.12], "surface Ti (which had bonds to 5 O)": [2.29, 2.35]}}, "dipole_of_the_free_adsorbate_debye": 1.64, "shift_of_the_vacuum_level_on_adsorption_eV": 0.22, "moments_muB": {"free_adsorbate": 1.0, "clean_slab": 0.0, "slab_with_the_adsorbate": 1.0, "of_which_on_the_adsorbate_by_hirshfeld": 0.0, "largest_on_an_atom_of_the_slab": {"O": 0.1}}, "vibrations": {"about": "Harmonic and unscaled. The slab is fixed but for atoms bonded to the adsorbate (unless 6.5 or more times as heavy as their partner), so some modes are partly the slab's. The zero-point change is with all of it fixed. The adsorbed list has only modes with over 12% of their kinetic energy on the adsorbate. Modes against the surface are rough, and those under 100 cm⁻¹ aren't listed.", "free_per_cm": [3716], "adsorbed_per_cm": [3856, 711, 490, 280, 232, 189, 148], "change_of_zero_point_energy_on_adsorption_eV": 0.11}, "structure": {"about": "In Å, from the slab's nearest atom, with z along the outward normal.", "cell_ang": [[11.005, 0.0, 0.0], [0.0, 11.005, 0.0], [0.0, 0.0, 25.0]], "adsorbate": ["O 0.03 0.12 1.81", "H 0.59 0.76 2.26"], "nearest_atoms_of_the_slab": ["Ti 0.00 0.00 0.00", "O 1.42 1.52 -0.28", "O -1.35 -1.27 -0.29", "O 1.42 -1.28 -0.32", "O -1.38 1.51 -0.33", "Ti 2.77 2.78 -0.36", "O 0.04 0.12 -2.23", "O 1.40 4.27 -0.26", "Ti -2.72 2.78 -0.36", "O 4.15 1.51 -0.24"]}}, "orbital_levels_from_the_vacuum_eV": {"about": "A thin slab's edges differ from a thick crystal's, and may be those of either face. An empty level within 1.2 eV of the vacuum is left out.", "r²SCAN+rVV10": {"free_adsorbate": {"highest_filled": -7.69, "lowest_empty": -5.34}, "clean_slab_on_the_mesh": {"highest_filled": -5.65, "lowest_empty": -3.76}, "with_the_adsorbate_on_the_mesh": {"highest_filled": -5.87, "lowest_empty": -5.85, "shares_of_those_on_the_adsorbate": [0.0, 0.0]}}, "HSE06": {"free_adsorbate": {"highest_filled": -8.82, "lowest_empty": -4.72}, "clean_slab_on_the_mesh": {"highest_filled": -6.31, "lowest_empty": -3.27}, "with_the_adsorbate_on_the_mesh": {"highest_filled": -6.48, "lowest_empty": -6.15, "shares_of_those_on_the_adsorbate": [0.0, 0.0]}}}, "notes_on_the_results": {"doubts": ["In HSE06, the DFT code gave the warning gap_may_close for the slab with the adsorbate.", "Its unpaired spin is spread over the slab in r²SCAN+rVV10. A self-trapped state, which could be lower, above all in a hybrid, wasn't searched for.", "With the adsorbate the slab has little or no gap in r²SCAN+rVV10, so the energy may depend more than usual on the cell, the mesh and the functional."]}, "runs_below": "They are those on the slab with its adsorbate, and any that ran out of memory. The references' had like inputs, and are left out with their warnings. The first steps were stopped after six on purpose, which the DFT code can call a failure.", "run_times": ["search for poses with the learned potential PET-MAD-S 1.6.0 and D3 (106 atoms): 477 s on 16 vCPUs (Intel Xeon).", "r²SCAN+rVV10 first steps from several poses in the DFT code (106 atoms): 3,142 s on 8 vCPUs (Intel Xeon).", "r²SCAN+rVV10 relaxation, 2 runs (106 atoms): 293 to 1,001 s each on 8 vCPUs (Intel Xeon).", "run in the DFT code that needed more memory, 3 runs: 358 to 660 s each on 8 vCPUs (AMD EPYC, Intel Xeon).", "r²SCAN+rVV10 forces at displaced structures, for vibrations, in the DFT code (106 atoms): 2,422 s on 16 vCPUs (Intel Xeon).", "r²SCAN+rVV10 single point (106 atoms): 725 s on 16 vCPUs (AMD EPYC).", "rev-vdW-DF2 and RPBE single points (106 atoms): 239 s on 16 vCPUs (AMD EPYC).", "run in the DFT code that needed more memory: 1,171 s on 16 vCPUs (Intel Xeon).", "HSE06 single point (106 atoms): 911 s on 32 vCPUs (AMD EPYC).", "r²SCAN+rVV10 single point (106 atoms): 581 s on 32 vCPUs (Intel Xeon)."]}